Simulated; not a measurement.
{"formula": "NdCrAsO", "space_group": "P4/nmm", "property": "optical response and colour of a metal", "method": {"name": "r²SCAN", "program": "our DFT code", "known_error": "In our tests on 21 metals, its reflectance near 633 nm missed the measured one by 4 percentage points in the median, but by 19 to 28 in copper, TiN and AuAl₂, and in an earlier test by 38 in VN."}, "notes": ["The spectrum is that of independent particles, without local fields or spin–orbit coupling. The free electrons' damping isn't calculated, but taken as 0.1 eV. The transitions between bands are smeared by 0.1 eV, and their lifetimes, which would smooth peaks and dips, are left out.", "A reflectance is a flat surface's at normal incidence, and the colour is that of its mirror reflection in daylight. They and ε are means over polarisations. The film is free-standing and has that mean ε, and the sunlight is AM1.5G. The sphere is far smaller than the wavelength, and a value for a range is a mean over photon energy. The dip is the lowest clear local minimum from 390 to 750 nm, and its place is only rough.", "These are the figures of the magnetic order that is given, and can change much with that order. The plasma energy and colour can be far off if the moments are false. The 4f electrons of Nd are held in the core, so every transition from or to them is missing.", "The lowest plasmon is taken as the first energy at which ε₁ rises through zero with an ε₂ under 2, or under 5 if that zero is sharp. The strongest peak of energy loss can lie far higher. Over 8 eV ε₁ often grazes zero, so the plasmon can be many eV wide, and another zero could have counted. Its energy hasn't been tested against measurement.", "The remaining notes are on the crystal's structure and ground state.", "Nd is calculated as trivalent, with its 4f electrons held in the core, so their moment and levels are left out. Its PAW file is pslibrary's, regenerated with an added f projector that was set by agreement with VASP.", "r²SCAN can give a metal moments that are too large, or that the real one lacks, and can choose the wrong order.", "r²SCAN puts the magnetic metals Cr, Fe and Co too low in energy beside many of their compounds, so this crystal's energy above the hull may be too high."], "values": {"unscreened_plasma_energy_of_free_electrons_eV": 2.49, "least_unscreened_plasma_energy_over_polarisations_eV": 0.54, "polarisation_of_plasmon_and_onset": "across c", "lowest_plasmon_eV": 14.93, "interband_onset_eV": null, "reflectance_percent": {"450 nm": 27, "550 nm": 23, "633 nm": 29, "650 nm": 29}, "permittivity_at_633_nm": {"ε1": 5.9, "ε2": 5.5}, "dip_in_reflectance": {"wavelength_nm": 560, "reflectance_percent": 23}, "interband_ε2": {"0.5 eV": 10, "0.75 eV": 18, "1 eV": 9.5, "1.25 eV": 1.9, "1.5 eV": 1.9, "2 eV": 5.0, "3 eV": 7.5, "5 eV": 6.4}, "colour_CIELAB": {"L*": 57, "a*": 4, "b*": -5, "C*": 7}, "sunlight_absorbed_by_an_opaque_piece_percent": 66, "daylight_through_a_10_nm_film_percent": 64, "width_of_hyperbolic_range_eV": 0.29, "absorption_of_a_small_sphere_in_water_um2_per_um3": {"400 to 700 nm": 9.6, "700 to 1350 nm": 10}, "mean_interband_ε2_from_800_to_2500_nm": 8.0}, "structure": {"origin_choice": 2, "cell": {"a": 4.017, "c": 8.993}, "sites": [["Nd", "2c", 0.25, 0.25, 0.3676], ["Cr", "2a", 0.75, 0.25, 0], ["As", "2c", 0.25, 0.25, 0.8296], ["O", "2b", 0.75, 0.25, 0.5]], "relaxed_in": "r²SCAN", "starting_structure": "a measured one from the Crystallography Open Database"}, "ground_state": {"method": "r²SCAN", "program": "our DFT code", "energy_above_hull_meV_per_atom": 16, "magnetic_order_without_4f_moments": "antiferromagnetic"}, "notes_on_the_results": {"notes": ["The free electrons' plasma energy is 2.49 eV (3.0 across c and 0.5 along c). The plasmon is given for light polarised across c, where the crystal conducts best. That polarisation's ε₁ first rises through zero at 0.66 eV, but with an ε₂ of 19 that is too damped to count as a plasmon. The lowest zero that is sharp, or has little loss, is the plasmon at 14.93 eV.", "Up to 8 eV, the mean ε₂ of the transitions between bands has 5 peaks, of which the lowest in energy and the most prominent are 20 at 0.8 eV, 8.0 at 3.1 eV, 8.2 at 5.4 eV and 8.2 at 6.8 eV. For light polarised across c, the ε₂ of the transitions between bands is already over 1 at 0.3 eV, the lowest energy that is looked at, so no onset is given. A clear window, in which it stays under 1 just above the plasmon, is looked for only where the plasmon lies under 5 eV.", "At 633 nm, depending on the polarisation, it reflects 31% across c and 25% along c, a contrast of 6 points.", "Between 0.5 and 5 eV, a small sphere of it in water absorbs with its most prominent peak at 1.25 eV, where its cross-section for each volume is 34 μm² per μm³ and ε is −3.5 + 2.6i for the polarisation that absorbs most. The sphere's plasmon needs ε₁ near −3.5 and a small ε₂.", "From 0.98 eV to 1.27 eV the crystal is hyperbolic: ε₁ is negative for one polarisation and positive for another, and in both larger in size than ε₂. The loss matters least at 1.16 eV, where ε is −8.0 + 3.0i across c and 8.9 + 0.67i along c. Its lower end is set by the negative ε₁, and just beyond it ε is −18 + 18i across c. Its upper end is set by the negative ε₁, and just beyond it ε is −2.5 + 2.8i across c."]}, "run_times": {"this_property": ["Our DFT code, r²SCAN single point with independent-particle optics (16 atoms, 288 k-points, 125 empty bands, spin-polarised): 27 min on 16 vCPUs (AMD EPYC)."]}}